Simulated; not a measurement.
{"formula": "C3H5F6FeN4O3P", "space_group": "P-1", "property": "band gap", "method": {"name": "HSE06, without phonons or spin–orbit coupling, but for the values that name the coupling", "program": "dft", "known_error": ""}, "notes": ["If this gap lies between the filled and the empty d levels of Fe, HSE06 may overstate it, since in pyrite it sets such levels over 1 eV farther apart than GW does (Zhang and Jiang, 2021, Front. Chem. 9, 747972).", "HSE06's band edges were sought on its k-mesh, at points where the ground state's bands lie at or near their edges, and where its own levels pointed to a narrower gap. So a place that symmetry doesn't fix is usually taken from those bands, and is only rough.", "Coordinates of k are in the reciprocal axes of the conventional cell."], "structure": {"cell": {"a": 7.257, "b": 7.366, "c": 11.902, "alpha": 73.33, "beta": 88.37, "gamma": 61.12}, "sites": [["Fe", "2i", 0.2123, 0.4957, 0.7184], ["C", "2i", 0.3024, 0.3022, 0.9885], ["C", "2i", 0.3609, 0.2199, 0.1149], ["C", "2i", 0.4626, 0.3345, 0.1554], ["P", "1a", 0, 0, 0], ["P", "1f", 0.5, 0, 0.5], ["O", "2i", 0.0222, 0.3224, 0.6137], ["O", "2i", 0.0382, 0.0497, 0.3524], ["O", "2i", 0.4074, 0.596, 0.376], ["N", "2i", 0.0606, 0.7652, 0.6856], ["N", "2i", 0.0968, 0.3839, 0.6653], ["N", "2i", 0.2613, 0.3728, 0.8874], ["N", "2i", 0.4471, 0.4319, 0.6713], ["H", "2i", 0.2173, 0.2422, 0.1553], ["H", "2i", 0.3513, 0.5086, 0.1345], ["H", "2i", 0.3963, 0.6886, 0.8872], ["H", "2i", 0.4698, 0.0442, 0.138], ["H", "2i", 0.5083, 0.2618, 0.2506], ["F", "2i", 0.0171, 0.1185, 0.8661], ["F", "2i", 0.0588, 0.7827, 0.9652], ["F", "2i", 0.2498, 0.9081, 0.037], ["F", "2i", 0.2971, 0.2383, 0.4384], ["F", "2i", 0.3432, 0.9048, 0.5482], ["F", "2i", 0.5006, 0.9384, 0.3799]], "relaxed_in": "r²SCAN+rVV10", "starting_structure": "a measured one from the Crystallography Open Database"}, "values": {"band_gap_eV": 3.25, "gap_type": "indirect, but nearly direct", "valence_top_at": "zone-boundary point k = (0.5, 0, −0.5)", "conduction_bottom_at": "near k = (0.33, 0.61, 0)", "least_direct_gap_eV": 3.26, "least_direct_gap_at": "zone-boundary point k = (0.5, 0.5, 0.5)", "band_gap_with_spin_orbit_eV": 3.25}, "ground_state": {"method": "r²SCAN+rVV10", "program": "dft", "energy_above_hull_meV_per_atom": 424, "band_gap_eV": 2.32, "magnetic_order": "none"}, "notes_on_the_results": {"notes": ["Spin–orbit coupling doesn't change the gap in r²SCAN on this structure, and so is taken not to change HSE06's.", "The remaining notes are on the crystal's structure and ground state.", "Its volume ends 8% smaller than in the measured structure from which it began. The calculation leaves out thermal and zero-point expansion."]}, "run_times": {"this_property": ["HSE06 single point with band energies (46 atoms, 18 k-points, bands at 9 k-points): 63 s on 32 vCPUs (Intel Xeon).", "r²SCAN single point, 2 runs (46 atoms): 11 s (18 k-points) and 43 s (75 k-points) on 16 vCPUs (Intel Xeon).", "r²SCAN single point with band energies, 2 runs (46 atoms, 18 k-points): 31 s (bands at 90 k-points) and 42 s (bands at 83 k-points) on 16 vCPUs (Intel Xeon).", "r²SCAN+SOC single point with band energies (46 atoms, 18 k-points, with a search for the band edges over many further k-points): 31 s on 16 vCPUs (Intel Xeon).", "Together these used 76 vCPU-minutes.", "Of these, the runs added for a study of the band edges with spin–orbit coupling (methods run: r²SCAN, r²SCAN+SOC) used 42 vCPU-minutes.", "A calculation may also rest on runs that weren't added for it."]}}